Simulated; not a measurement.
{"formula": "Pb2VBr6", "space_group": "R-3", "property": "relaxed structure and formation energy", "method": {"name": "r²SCAN+U+rVV10 (U = 1 eV on V)", "program": "dft", "known_error": "On oxides and halides with a U in our tests, it missed measured formation enthalpies by 0.03 eV per atom and volumes by 2% on average. Its competing phases and elements may have used any of our builds. Put on one zero, their energies agreed within 0.13 meV per atom in nine of ten, but about one magnetic run in fifty ended in another state."}, "notes": ["A learned potential took the relaxation's first steps, and DFT finished it. No distortion of lower symmetry was looked for, except any that an order of spins or orbitals brings, so the crystal may be unstable against one.", "The values with spin–orbit coupling rest on a further run, with no atom moved and the spins started along c. All the others leave it out. In our tests on four compounds of Pb, formation energies lay 0.12 eV per atom below measured enthalpies on average without the coupling, and 0.03 below with it.", "The hull is built from a list of measured and predicted phases of these elements, in the same method. Most of those were relaxed by a learned potential and then loosely by DFT, which in a few left the potential's cell as it was.", "The energies of the metals with a U, and of O₂, F₂ and Cl₂, each have a shift that is fitted to measured formation enthalpies.", "The formation energy is relative to fcc Pb, V's fitted energy and solid Br₂.", "Our list of phases has no other structure of this formula, so none was compared.", "Its gap is called direct or indirect in the zone of the magnetic cell, which is twice as large as the crystal's primitive cell and folds its bands.", "In our tests on five chlorides and bromides, the gap in r²SCAN with a U was up to 1.5 eV too narrow.", "With spin–orbit coupling a gap in r²SCAN+U+rVV10 is usually too narrow, so it needn't be nearer the real one than the gap without.", "r²SCAN+U+rVV10 can choose the wrong magnetic order, or give one to a crystal that really has none."], "structure": {"cell": {"a": 7.298, "c": 18.291}, "sites": [["Pb", "6c", 0, 0, 0.2018], ["V", "3a", 0, 0, 0], ["Br", "18f", 0.0137, 0.4125, 0.7511]], "relaxed_in": "r²SCAN+U+rVV10 (U = 1 eV on V)", "before_relaxation": {"source": "a calculated one from the Alexandria database", "space_group": "R-3", "cell": {"a": 7.568, "c": 18.759}, "sites": [["Pb", "6c", 0, 0, 0.1956], ["V", "3a", 0, 0, 0], ["Br", "18f", 0.0312, 0.4096, 0.7494]]}}, "values": {"formation_energy_eV_per_atom": -1.059, "energy_above_hull_meV_per_atom": 47, "band_gap_eV": 1.88, "gap_is_direct": false, "least_direct_gap_eV": 2.04, "density_g_per_cm3": 5.58, "volume_Å3_per_atom": 31.25, "magnetic_order": "antiferromagnetic", "kind_of_order_is_decided_in_this_method": true, "net_moment_μB_per_formula_unit": 0.0, "formation_energy_with_spin_orbit_eV_per_atom": -0.996, "band_gap_with_spin_orbit_eV": 1.48, "dimensions_of_bonding": 3, "is_polar": false, "nearest_neighbours_Å": {"V–Br": 2.63, "Pb–Br": 3.03}, "neighbours": {"Pb": "6 Br (3 at 3.03 and 3 at 3.08 Å)", "V": "6 Br at 2.63 Å [VBr₆ octahedron]", "Br": "1 V at 2.63 Å and 2 Pb at 3.03 and 3.08 Å"}, "shortest_distances_of_other_pairs_Å": {"Pb–V": 3.69}, "lowest_mixture_of_other_formulas": [{"formula": "PbBr2", "space_group": "Pnma", "share_of_atoms": 0.667, "formation_energy_eV_per_atom": -1.055, "structure_is_from": "the Materials Project"}, {"formula": "VBr2", "space_group": "P-3m1", "share_of_atoms": 0.333, "formation_energy_eV_per_atom": -1.209, "structure_is_from": "the Materials Project"}], "energy_above_that_mixture_meV_per_atom": 47}, "notes_on_the_results": {"notes": ["Through its 6 Br, Pb shares a face with 1 V, edges with 3 Pb, and corners with 3 V. Through its 6 Br, V shares faces with 2 Pb, and corners with 6 Pb.", "The spins lie 7.3 Å or more apart and hardly couple, so they would be paramagnetic at all but the lowest temperatures.", "Occupations of the d shells' natural orbitals, out of 1 for each spin, with U = 1 eV on V: V, majority 0.99, 0.98 × 2, 0.18 × 2 and minority 0.14 × 2, 0.03 × 3."]}, "run_times": {"relaxation_and_ground_state": ["The learned potential PET-OMat, first guess at the structure, which DFT may not use (9 atoms): 8 s on 4 vCPUs (AMD EPYC).", "r²SCAN+U+rVV10 single point, 3 runs (9 atoms, spin-polarised): from 7 s (3×3×3 k-mesh) to 14 s (50 k-points, light settings) on 4 vCPUs, summing to 29 s.", "r²SCAN+U+rVV10 single point, 6 runs (spin-polarised): from 5 s (18 atoms, 25 k-points, light settings) to 12 s (18 atoms, 75 k-points) on 16 vCPUs, summing to 50 s.", "r²SCAN+U+rVV10 relaxation (9 atoms, 3×3×3 k-mesh, spin-polarised, 8 steps): 11 s on 16 vCPUs (Intel Xeon).", "r²SCAN+U+rVV10 single point (9 atoms, 50 k-points, light settings): 23 s on 4 vCPUs (AMD EPYC).", "r²SCAN+U+rVV10 single point (9 atoms, 50 k-points, light settings): 15 s on 16 vCPUs (Intel Xeon).", "r²SCAN+U+rVV10 single point with band energies, 3 runs (18 atoms, spin-polarised): from 13 s (16 k-points, bands at 8 k-points) to 30 s (75 k-points, bands at 33 k-points) on 16 vCPUs (Intel Xeon), summing to 60 s.", "r²SCAN+U+rVV10+SOC single point with band energies, 2 runs (18 atoms, 16 k-points): 16 s (with a search for the band edges over many further k-points) and 37 s (bands at 8 k-points) on 16 vCPUs.", "Together these used 54 vCPU-minutes."]}}